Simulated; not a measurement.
{"material": "BaTi₀.₂₅Ge₀.₇₅O₃/Y₀.₅Bi₀.₅Al₀.₅Sc₀.₅O₃ on Y₀.₅Bi₀.₅Al₀.₅Sc₀.₅O₃(001)", "family": "junctions of perovskite oxides", "design": {"substrate": "Y0.5Bi0.5Al0.5Sc0.5O3", "face": "001", "first": "BaTi0.25Ge0.75O3", "second": "Y0.5Bi0.5Al0.5Sc0.5O3"}, "junction": "BaTi₀.₂₅Ge₀.₇₅O₃/Y₀.₅Bi₀.₅Al₀.₅Sc₀.₅O₃ on Y₀.₅Bi₀.₅Al₀.₅Sc₀.₅O₃(001)", "structure": "perovskite", "substrate": "Y₀.₅Bi₀.₅Al₀.₅Sc₀.₅O₃", "face": "(001)", "method": {"program": "dft", "version": "0.2.0 for most permittivities and relaxations of superlattices", "settings": "PAW at 520 eV. Each layer is relaxed in r²SCAN as a strained bulk crystal. Its band edges are those of a dielectric-dependent hybrid, which is PBE0 with its share of exact exchange set once to the inverse of the layer's electronic permittivity in r²SCAN. r²SCAN adds the shifts from a finer k-mesh and from spin–orbit coupling. The potentials at the atoms of an r²SCAN superlattice line up the two layers, whose middles are held while the interfaces relax, and the barriers are the mean of its two interfaces'."}, "check_against_measurements": {"summary": "The barrier for holes was compared with five measured junctions (Schafranek et al., 2011; Treske et al., 2015; Baniecki et al., 2017; Kim et al., 2019; Hoffmann et al., 2026), which are too few for a verdict. Two of the five are photoemission values that their authors think 0.3 and 0.4 eV too small, and two more junctions were left out since laboratories disagree. Its mean error was 0.58 eV in a value, more than the measured values' mean size of 0.34 eV, and 0.43 eV in a change between two junctions, which beats predicting no change (0.73 eV) only through one of the five. Two barriers calculated as 1.1 eV were measured as 0.16 and 0.30 eV, and one calculated as −0.54 eV as 0.15 eV. HSE06, which hadn't been chosen beforehand, did better on the same five, with 0.37 eV in a value and 0.16 eV in a change. The barrier for electrons did worse than predicting no change, with a mean error of 1.2 eV on six junctions, whose values were derived from valence offsets and gaps, or from tunnelling fits that their authors call underestimates (Kim et al., 2017 and 2019; Cho et al., 2021). Alloys and the gaps are unchecked.", "properties": {"barrier for holes": {"bar": "missed, with too few cases, an error in a change of 0.43 eV, against a bar of 0.35 and 0.73 for predicting no change, and an error in a value of 0.58 eV, against a bar of 0.17", "least_change_taken_as_resolved": "0.75 eV"}}, "failed": {"barrier for electrons": "an error in a change of 0.83 eV, against a bar of 0.13 and 0.27 for predicting no change"}}, "warnings": "An alloy is one small ordered cell, the interfaces are undoped, and the atoms don't vibrate. Whether a layer could be grown, or would relax its strain, separate or take another structure, is untested. Each bulk layer keeps a centre of inversion, so a ferroelectric is calculated unpolarised. The superlattice's free planes can polarise. In five junctions with a titanate, barring their moves in the plane changed the r²SCAN line-up by up to 0.05 eV. Relaxed in the DFT code's r²SCAN, eleven alloys' lattice constants lay from 0.1% below to 0.8% above the interpolated ones, so an alloy's strains can be out by that much. Two B cations in equal amounts are in rock-salt order, whose gap may be far from a random alloy's. The layers share an AO plane at one interface and a BO₂ plane at the other, and the barriers are the mean of the two. Those planes leave no charge even where the cations' valences differ, so any electron gas is left out.", "definitions": "The barrier for electrons is the second layer's conduction edge less the first's, and that for holes is the first's valence edge less the second's. Of the four methods, the last is the result, and the only one that the check against measurements speaks of. The substrate only sets the lattice in the plane. Strain is positive under tension, against a lattice that in an alloy is interpolated linearly between calculated ones.", "barriers_from_the_first_layer_into_the_second_eV": {"r²SCAN": {"electrons": 2.383, "holes": -0.855}, "HSE06": {"electrons": 2.376, "holes": -1.201}, "dielectric-dependent hybrid": {"electrons": 2.401, "holes": -1.135}, "that hybrid with spin–orbit coupling": {"electrons": 1.72, "holes": -1.138}}, "calculated_alignment": "staggered (type II)", "layers": [{"material": "BaTi₀.₂₅Ge₀.₇₅O₃", "is_an_ordered_model_of_an_alloy": true, "strains_along_the_cell_vectors_in_the_plane_percent": [-1.85, -1.85], "principal_strains_in_the_plane_percent": [-1.85, -1.85], "strain_along_the_growth_percent": 1.49, "mean_bonds_A": {"Ti–O": 1.99, "Ge–O": 1.942}, "mean_B_O_B_angles_degrees": {"in the plane": 180.0, "across the plane": 180.0}, "electronic_permittivity_r2scan": 5.02, "share_of_exact_exchange": 0.199, "orbitals_of_the_edges_r2scan": {"valence": {"O 2p": 1.0}, "conduction": {"O 2s": 0.169, "O 2p": 0.233, "Ti 4s": 0.028, "Ti 3d": 0.023, "Ge 4s": 0.531, "Ba 6s": 0.009}}, "gap_eV": {"r²SCAN": 2.143, "HSE06": 3.19, "dielectric-dependent hybrid": 3.42, "that hybrid with spin–orbit coupling": 3.421}, "structure_before_relaxing_A": {"symbols": ["O", "O", "O", "O", "O", "O", "O", "O", "O", "O", "O", "O", "Ti", "Ge", "Ge", "Ge", "Ba", "Ba", "Ba", "Ba"], "cell": [[5.465, 0.0, 0.0], [0.0, 5.465, 0.0], [0.0, 0.0, 7.962709]], "positions": [[1.229625, 1.502875, -0.199076], [3.962125, 1.229625, 0.199076], [1.502875, 4.235375, -0.199076], [4.235375, 3.962125, 0.199076], [0.273238, 0.0, 1.990677], [2.459262, 2.7325, 1.990677], [1.229625, 1.502875, 4.180431], [3.962125, 1.229625, 3.782278], [1.502875, 4.235375, 4.180431], [4.235375, 3.962125, 3.782278], [-0.273238, 0.0, 5.972032], [3.005738, 2.7325, 5.972032], [0.0, 0.0, 0.0], [2.7325, 2.7325, 0.0], [0.0, 0.0, 3.981355], [2.7325, 2.7325, 3.981355], [2.7325, 0.0, 1.990677], [0.0, 2.7325, 1.990677], [2.7325, 0.0, 5.972032], [0.0, 2.7325, 5.972032]]}, "structure_after_relaxing_A": {"symbols": ["O", "O", "O", "O", "O", "O", "O", "O", "O", "O", "O", "O", "Ti", "Ge", "Ge", "Ge", "Ba", "Ba", "Ba", "Ba"], "cell": [[5.465, 0.0, 0.0], [0.0, 5.465, 0.0], [-3e-06, 1.4e-05, 7.991357]], "positions": [[1.392364, 1.392393, 7.99136], [4.072622, 1.392365, -2e-06], [1.392374, 4.072648, 7.991359], [4.072633, 4.07262, -3e-06], [-7e-06, 5e-06, 2.031532], [2.732507, 2.732499, 2.036783], [1.364185, 1.364217, 3.995672], [4.10079, 1.364192, 3.995682], [1.364207, 4.100822, 3.995675], [4.100812, 4.100797, 3.995686], [5.465003, 9e-06, 5.959825], [2.732489, 2.732515, 5.954574], [0.0, 0.0, 0.0], [2.7325, 2.7325, 0.0], [-2e-06, 7e-06, 3.995679], [2.732498, 2.732507, 3.995679], [2.732496, 8e-06, 2.021495], [3e-06, 2.732516, 2.021497], [2.732501, 6e-06, 5.969862], [-6e-06, 2.732498, 5.96986]]}}, {"material": "Y₀.₅Bi₀.₅Al₀.₅Sc₀.₅O₃", "is_an_ordered_model_of_an_alloy": true, "strains_along_the_cell_vectors_in_the_plane_percent": [0.0, 0.0], "principal_strains_in_the_plane_percent": [0.0, 0.0], "strain_along_the_growth_percent": -0.01, "mean_bonds_A": {"Al–O": 1.925, "Sc–O": 2.094}, "mean_B_O_B_angles_degrees": {"in the plane": 148.5, "across the plane": 147.4}, "electronic_permittivity_r2scan": 5.04, "share_of_exact_exchange": 0.198, "orbitals_of_the_edges_r2scan": {"valence": {"O 2p": 0.788, "Y 4d": 0.012, "Bi 6s": 0.185, "Bi 6p": 0.007}, "conduction": {"O 2s": 0.08, "O 2p": 0.132, "Al 3p": 0.019, "Sc 4s": 0.006, "Sc 3d": 0.218, "Y 5s": 0.008, "Y 4d": 0.102, "Bi 6p": 0.428}}, "gap_eV": {"r²SCAN": 3.671, "HSE06": 4.365, "dielectric-dependent hybrid": 4.685, "that hybrid with spin–orbit coupling": 4.003}, "structure_before_relaxing_A": {"symbols": ["O", "O", "O", "O", "O", "O", "O", "O", "O", "O", "O", "O", "Al", "Sc", "Sc", "Al", "Y", "Bi", "Y", "Bi"], "cell": [[5.465, 0.0, 0.0], [0.0, 5.465, 0.0], [0.0, 0.0, 7.729]], "positions": [[1.229625, 1.502875, -0.193217], [3.962125, 1.229625, 0.193217], [1.502875, 4.235375, -0.193217], [4.235375, 3.962125, 0.193217], [0.273261, 0.0, 1.93225], [2.459239, 2.7325, 1.93225], [1.229625, 1.502875, 4.057717], [3.962125, 1.229625, 3.671283], [1.502875, 4.235375, 4.057717], [4.235375, 3.962125, 3.671283], [-0.273261, 0.0, 5.79675], [3.005761, 2.7325, 5.79675], [0.0, 0.0, 0.0], [2.7325, 2.7325, 0.0], [0.0, 0.0, 3.8645], [2.7325, 2.7325, 3.8645], [2.7325, 0.0, 1.93225], [0.0, 2.7325, 1.93225], [2.7325, 0.0, 5.79675], [0.0, 2.7325, 5.79675]]}, "structure_after_relaxing_A": {"symbols": ["O", "O", "O", "O", "O", "O", "O", "O", "O", "O", "O", "O", "Al", "Sc", "Sc", "Al", "Y", "Bi", "Y", "Bi"], "cell": [[5.465, 0.0, 0.0], [0.0, 5.465, 0.0], [0.059935, 0.069352, 7.728465]], "positions": [[1.126163, 1.603101, 7.319888], [3.894964, 1.049575, 0.417278], [1.629971, 4.484777, 7.311187], [4.398773, 3.931251, 0.408576], [0.591354, 0.109655, 1.842285], [2.24447, 2.951964, 2.019677], [1.244225, 1.68466, 4.280117], [3.7584, 1.158035, 3.479957], [1.766535, 4.376317, 4.248507], [4.28071, 3.849692, 3.448347], [4.933581, -0.040303, 5.886179], [3.280465, 2.582388, 5.708787], [-0.0, -0.0, -0.0], [2.7325, 2.7325, -0.0], [0.029968, 0.034676, 3.864232], [2.762468, 2.767176, 3.864232], [2.80773, -0.254401, 1.962266], [-0.062423, 2.534215, 1.917258], [2.717205, 0.323753, 5.766199], [0.122358, 3.000137, 5.811207]]}}], "superlattice": {"thicknesses_A": {"BaTi₀.₂₅Ge₀.₇₅O₃": 22.0, "Y₀.₅Bi₀.₅Al₀.₅Sc₀.₅O₃": 25.1}, "atoms_held": [1, 3, 6, 8, 11, 14, 17, 20, 23, 26, 29, 31, 34, 36, 39, 42, 45, 48, 51, 53, 56, 59, 63, 66, 70, 73, 76, 79, 82, 85, 89, 92, 95, 98, 102, 105, 108, 111, 115, 118], "structure_before_relaxing_A": {"symbols": ["O", "O", "O", "O", "O", "O", "O", "O", "O", "O", "O", "O", "O", "O", "O", "O", "O", "O", "O", "O", "O", "O", "O", "O", "O", "O", "O", "O", "O", "O", "O", "O", "O", "Ti", "Ti", "Ti", "Ge", "Ge", "Ge", "Ge", "Ge", "Ge", "Ge", "Ge", "Ba", "Ba", "Ba", "Ba", "Ba", "Ba", "Ba", "Ba", "Ba", "Ba", "Ba", "O", "O", "O", "O", "O", "O", "O", "O", "O", "O", "O", "O", "O", "O", "O", "O", "O", "O", "O", "O", "O", "O", "O", "O", "O", "O", "O", "O", "O", "O", "O", "O", "O", "O", "O", "O", "O", "O", "O", "Al", "Al", "Al", "Sc", "Sc", "Sc", "Sc", "Sc", "Sc", "Sc", "Al", "Al", "Al", "Y", "Y", "Y", "Bi", "Bi", "Bi", "Y", "Y", "Y", "Y", "Bi", "Bi", "Bi"], "cell": [[5.465, 0.0, 0.0], [0.0, 5.465, 0.0], [0.194781, 0.225432, 47.093743]], "positions": [[1.392367, 1.392379, 3e-06], [1.392364, 1.392393, 7.99136], [1.392361, 1.392407, 15.982717], [4.072619, 1.392379, 7.991355], [4.072616, 1.392393, 15.982712], [1.392377, 4.072634, 2e-06], [1.392374, 4.072648, 7.991359], [1.392371, 4.072662, 15.982716], [4.07263, 4.072634, 7.991354], [4.072627, 4.072648, 15.982711], [5.464993, 5.465005, 2.031532], [5.46499, 5.465019, 10.022889], [5.464987, 5.465033, 18.014246], [2.732507, 2.732499, 2.036783], [2.732504, 2.732513, 10.02814], [2.732501, 2.732527, 18.019497], [1.364185, 1.364217, 3.995672], [1.364182, 1.364231, 11.987029], [1.364179, 1.364245, 19.978386], [4.10079, 1.364192, 3.995682], [4.100787, 1.364206, 11.987039], [4.100784, 1.36422, 19.978396], [1.364207, 4.100822, 3.995675], [1.364204, 4.100836, 11.987032], [1.364201, 4.10085, 19.978389], [4.100812, 4.100797, 3.995686], [4.100809, 4.100811, 11.987043], [4.100806, 4.100825, 19.9784], [5.465003, 5.465009, 5.959825], [5.465, 5.465023, 13.951182], [2.732489, 2.732515, 5.954574], [2.732486, 2.732529, 13.945931], [2.732483, 2.732543, 21.937288], [0.0, 0.0, -0.0], [5.464997, 5.465014, 7.991357], [5.464994, 5.465028, 15.982714], [2.732497, 2.732514, 7.991357], [2.732494, 2.732528, 15.982714], [5.464998, 5.465007, 3.995679], [5.464995, 5.465021, 11.987036], [5.464992, 5.465035, 19.978393], [2.732498, 2.732507, 3.995679], [2.732495, 2.732521, 11.987036], [2.732492, 2.732535, 19.978393], [2.732496, 5.465008, 2.021495], [2.732493, 5.465022, 10.012852], [2.73249, 5.465036, 18.004209], [5.465003, 2.732516, 2.021497], [5.465, 2.73253, 10.012854], [5.464997, 2.732544, 18.004211], [2.732501, 5.465006, 5.969862], [2.732498, 5.46502, 13.961219], [5.464994, 2.732498, 5.96986], [5.464991, 2.732512, 13.961217], [5.464988, 2.732526, 21.952574], [1.081203, 1.551126, 23.499771], [1.141138, 1.620478, 31.228236], [1.201073, 1.68983, 38.956701], [3.909939, 1.066951, 24.325626], [3.969874, 1.136304, 32.054091], [4.029809, 1.205656, 39.782556], [3.894964, 1.049575, 0.417278], [1.585011, 4.432802, 23.49107], [1.644946, 4.502153, 31.219535], [1.704881, 4.571506, 38.948], [4.413748, 3.948628, 24.316924], [4.473683, 4.01798, 32.045389], [4.533618, 4.087331, 39.773854], [4.398773, 3.931251, 0.408576], [0.606329, 0.127031, 25.750633], [0.666264, 0.196383, 33.479098], [0.726199, 0.265735, 41.207563], [2.259445, 2.969341, 25.928025], [2.31938, 3.038693, 33.65649], [2.379315, 3.108044, 41.384955], [1.2592, 1.702036, 28.188465], [1.319135, 1.771388, 35.91693], [1.37907, 1.84074, 43.645395], [3.773375, 1.175412, 27.388305], [3.83331, 1.244763, 35.11677], [3.893245, 1.314115, 42.845235], [1.78151, 4.393694, 28.156855], [1.841445, 4.463046, 35.88532], [1.90138, 4.532398, 43.613785], [4.295685, 3.867069, 27.356695], [4.35562, 3.936421, 35.08516], [4.415555, 4.005772, 42.813625], [4.888621, 5.372722, 22.066062], [4.948556, 5.442074, 29.794527], [5.008491, 5.511426, 37.522992], [5.068426, 5.580778, 45.251457], [3.29544, 2.599765, 29.617135], [3.355375, 2.669116, 37.3456], [3.41531, 2.738468, 45.074065], [5.479975, 5.482376, 23.908348], [5.53991, 5.551728, 31.636813], [5.599845, 5.621081, 39.365278], [2.747475, 2.749877, 23.908348], [2.80741, 2.819228, 31.636813], [2.867345, 2.88858, 39.365278], [2.7325, 2.7325, 0.0], [5.509943, 5.517052, 27.77258], [5.569878, 5.586404, 35.501045], [5.629813, 5.655756, 43.22951], [2.777443, 2.784552, 27.77258], [2.837378, 2.853905, 35.501045], [2.897313, 2.923257, 43.22951], [2.822705, 5.227975, 25.870614], [2.88264, 5.297327, 33.599079], [2.942575, 5.36668, 41.327544], [5.417552, 2.551592, 25.825606], [5.477487, 2.620944, 33.554071], [5.537422, 2.690296, 41.282536], [2.672245, 0.271777, 21.946082], [2.73218, 0.341129, 29.674547], [2.792115, 0.410481, 37.403012], [2.85205, 0.479833, 45.131477], [0.137333, 3.017514, 29.719555], [0.197268, 3.086866, 37.44802], [0.257203, 3.156218, 45.176485]]}, "structure_after_relaxing_A": {"symbols": ["O", "O", "O", "O", "O", "O", "O", "O", "O", "O", "O", "O", "O", "O", "O", "O", "O", "O", "O", "O", "O", "O", "O", "O", "O", "O", "O", "O", "O", "O", "O", "O", "O", "Ti", "Ti", "Ti", "Ge", "Ge", "Ge", "Ge", "Ge", "Ge", "Ge", "Ge", "Ba", "Ba", "Ba", "Ba", "Ba", "Ba", "Ba", "Ba", "Ba", "Ba", "Ba", "O", "O", "O", "O", "O", "O", "O", "O", "O", "O", "O", "O", "O", "O", "O", "O", "O", "O", "O", "O", "O", "O", "O", "O", "O", "O", "O", "O", "O", "O", "O", "O", "O", "O", "O", "O", "O", "O", "O", "Al", "Al", "Al", "Sc", "Sc", "Sc", "Sc", "Sc", "Sc", "Sc", "Al", "Al", "Al", "Y", "Y", "Y", "Bi", "Bi", "Bi", "Y", "Y", "Y", "Y", "Bi", "Bi", "Bi"], "cell": [[5.465, 0.0, 0.0], [0.0, 5.465, 0.0], [0.194781, 0.225432, 47.093743]], "positions": [[1.11765, 1.536001, -0.36691], [1.392364, 1.392393, 7.99136], [1.404423, 1.414678, 15.994863], [4.072619, 1.392379, 7.991355], [4.043061, 1.417948, 16.021396], [1.570943, 4.424709, -0.410055], [1.392374, 4.072648, 7.991359], [1.402214, 4.048569, 15.988198], [4.07263, 4.072634, 7.991354], [4.041207, 4.048935, 16.015473], [5.515501, 5.462929, 2.057411], [5.46499, 5.465019, 10.022889], [5.487623, 5.451482, 17.903845], [2.677556, 2.732912, 2.151858], [2.732504, 2.732513, 10.02814], [2.624402, 2.749415, 18.282801], [1.365344, 1.334294, 4.056099], [1.364182, 1.364231, 11.987029], [1.323809, 1.264654, 20.263743], [4.106129, 1.351249, 4.018195], [4.100787, 1.364206, 11.987039], [4.077188, 1.294691, 19.994904], [1.338735, 4.087588, 4.055112], [1.364204, 4.100836, 11.987032], [1.423122, 4.225715, 20.325007], [4.097337, 4.104745, 4.017127], [4.100809, 4.100811, 11.987043], [4.126586, 4.131756, 20.018974], [5.455908, 5.460038, 5.998932], [5.465, 5.465023, 13.951182], [2.735595, 2.72783, 5.969327], [2.732486, 2.732529, 13.945931], [2.872039, 2.575293, 21.865378], [-0.098694, 0.034296, -0.027219], [5.464997, 5.465014, 7.991357], [5.466348, 5.457885, 16.056876], [2.732497, 2.732514, 7.991357], [2.723755, 2.732138, 15.842912], [5.466828, 5.453337, 4.025155], [5.464995, 5.465021, 11.987036], [5.399744, 5.479308, 20.266553], [2.715698, 2.723997, 4.034872], [2.732495, 2.732521, 11.987036], [2.773906, 2.780742, 20.070348], [2.72088, 5.447952, 2.088739], [2.732493, 5.465022, 10.012852], [2.712352, 5.474583, 18.065199], [5.452175, 2.702431, 2.105144], [5.465, 2.73253, 10.012854], [5.447268, 2.72254, 18.068115], [2.732055, 5.459181, 5.994746], [2.732498, 5.46502, 13.961219], [5.459088, 2.726529, 5.99573], [5.464991, 2.732512, 13.961217], [5.481917, 2.789326, 22.069569], [1.310715, 1.397346, 23.719991], [1.141138, 1.620478, 31.228236], [1.213625, 1.688568, 38.940072], [4.062282, 1.123007, 24.289261], [3.969874, 1.136304, 32.054091], [4.043347, 1.222042, 39.770023], [3.869722, 1.090434, 0.060448], [1.671103, 4.417699, 23.590939], [1.644946, 4.502153, 31.219535], [1.702552, 4.567838, 38.929432], [4.431236, 4.000093, 24.359409], [4.473683, 4.01798, 32.045389], [4.528886, 4.103892, 39.765821], [4.429874, 3.867172, 0.08094], [0.619207, 0.043535, 25.843248], [0.666264, 0.196383, 33.479098], [0.744566, 0.264533, 41.158705], [2.304868, 2.993479, 25.974837], [2.31938, 3.038693, 33.65649], [2.391395, 3.124852, 41.360934], [1.274606, 1.710266, 28.20275], [1.319135, 1.771388, 35.91693], [1.404189, 1.843414, 43.604863], [3.792602, 1.188993, 27.386214], [3.83331, 1.244763, 35.11677], [3.917379, 1.337816, 42.814769], [1.785867, 4.387218, 28.211564], [1.841445, 4.463046, 35.88532], [1.927074, 4.566658, 43.562687], [4.313169, 3.871554, 27.398295], [4.35562, 3.936421, 35.08516], [4.442941, 4.013337, 42.789926], [5.036894, 5.475188, 22.080211], [4.947802, 5.442272, 29.815048], [5.008491, 5.511426, 37.522992], [5.121223, 5.58089, 45.131793], [3.305182, 2.596377, 29.633107], [3.355375, 2.669116, 37.3456], [3.393641, 2.794336, 45.019342], [5.599323, 5.465078, 24.025126], [5.53991, 5.551728, 31.636813], [5.60606, 5.629109, 39.341827], [2.753828, 2.731652, 23.997547], [2.80741, 2.819228, 31.636813], [2.867207, 2.895332, 39.348977], [2.732366, 2.798711, -0.013814], [5.526555, 5.532497, 27.807035], [5.569878, 5.586404, 35.501045], [5.675368, 5.680088, 43.141099], [2.793873, 2.800394, 27.804542], [2.837378, 2.853905, 35.501045], [2.886276, 2.947904, 43.189688], [2.848915, 5.266643, 25.833366], [2.88264, 5.297327, 33.599079], [2.959633, 5.380644, 41.305678], [5.435262, 2.607356, 25.887242], [5.477487, 2.620944, 33.554071], [5.534128, 2.713086, 41.254352], [2.680055, 0.200998, 22.00319], [2.740649, 0.345546, 29.691457], [2.792115, 0.410481, 37.403012], [2.855646, 0.534401, 45.089193], [0.150861, 3.034699, 29.728573], [0.197268, 3.086866, 37.44802], [0.175514, 3.194984, 45.143416]]}}, "run_times": ["r²SCAN relaxation of a strained layer in the DFT code, 4 runs (20 atoms): 80 to 153 s each on 16 vCPUs (Intel Xeon).", "r²SCAN bands and permittivity of a strained layer in the DFT code, 2 runs (20 atoms): 109 to 231 s each on 16 vCPUs (Intel Xeon).", "r²SCAN, HSE06, dielectric-dependent hybrid and spin–orbit levels of a strained layer in the DFT code, 2 runs (20 atoms): 189 to 203 s each on 16 vCPUs (Intel Xeon).", "r²SCAN relaxation of the superlattice (120 atoms): 463 s on 16 vCPUs (Intel Xeon)."]}